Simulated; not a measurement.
{"material": "amorphous SmYO₃ on GaN", "family": "amorphous insulators on GaN and silicon carbide", "design": {"channel": "GaN", "host": "Sm", "guest": "Y", "share": 0.5, "nitrogen": 0}, "what": "one periodic stack of partly crystallised SmYO₃ and GaN(0001), with two interfaces", "formula": "Ga120Sm20Y20H18N120O69", "method": "Quenched from the melt with the learned potential PET-MAD, and partly relaxed in r²SCAN (our DFT code) with the channel's inner planes held. The barriers use this stack's line-up, HSE06 edges for the channel, and dielectric-dependent PBE0 edges for the vibrating glass. The channel is two mirrored halves, whose backs are capped with hydrogen and face each other across a gap.", "check_against_measurements": {"summary": "Barriers for holes were compared with 18 photoemission values from three groups, mostly of simple oxides on GaN. A change of insulator within one group's values was 0.63 eV off, against 1.03 eV for predicting no change, but among the metal oxides alone it was hardly better than predicting no change. Barriers for electrons failed the same check (1.6 eV off, no better than no change), and oxynitrides, the interface's own dipole and the other properties are unchecked.", "properties": {"barrier for holes": {"bar": "missed, with an error in a change of 0.63 eV, where 0.5 was allowed and predicting no change gives 1.03", "least_change_taken_as_resolved": "0.65 eV"}}, "failed": {"barrier for electrons": "an error in a change of 1.63 eV, against a bar of 0.50 and 1.60 for predicting no change"}}, "known_limit": "Against 12 measured cases on GaN and SiC, ten of this method's conduction edges were within about 0.8 eV, as often high as low. MgO's was about 3 eV too low, and that of an oxide of Al and Ti 1.5 eV too high. So a change in the barrier for electrons between insulators was no better than predicting none. Where our DFT code holds a lanthanide's 4f shell in the core, it uses pslibrary's PAW files with an added f projector. That projector was set by agreement with VASP, so a repeat in VASP isn't wholly independent.", "caveats": ["The learned potential treated Sm as Y. DFT has Sm with its 4f shell in the core, so the edges leave out any 4f levels.", "By our own rule, a cell is partly crystallised if its cations' strongest Bragg peak is over half a perfect crystal's. Glassy ones have 0.15 to 0.4 of it, and some lie between.", "The hybrid's gaps of these glasses can miss those of real films by about 2 eV either way. Silica's is 9.9 eV against a measured 8.9 (Afanas'ev and Stesmans, 2000), and MgO's barriers on GaN are 2.3 eV for holes and 0.1 for electrons, against a measured 1.2 and 2.8 (Supardan and colleagues, 2019)."], "quench_ps": 13.8, "partly_crystallised": true, "strongest_bragg_peak_of_the_cations": 0.644, "barriers_ev": {"electrons": 1.255, "holes": 1.018}, "r2scan_gap_at_one_k_point_ev": 2.407, "largest_force_left_ev_angstrom": 0.361, "structure_from_learned_potential": {"lattice_angstrom": [[9.567, 5.524, 0.0], [-9.567, 5.524, 0.0], [0.0, 0.0, 45.657]], "sites_fractional": [["Ga", 0.0007, 0.5028, 0.6163], ["Ga", 0.1706, 0.831, 0.6143], ["Ga", 0.9995, 0.0047, 0.6149], ["Ga", 0.172, 0.3307, 0.615], ["Ga", 0.3272, 0.6568, 0.6139], ["Ga", 0.3376, 0.1669, 0.6152], ["Ga", 0.5019, 0.5055, 0.6159], ["Ga", 0.67, 0.8437, 0.6158], ["Ga", 0.5003, 0.0018, 0.6048], ["Ga", 0.6713, 0.3473, 0.6161], ["Ga", 0.8333, 0.6765, 0.6159], ["Ga", 0.8297, 0.1733, 0.6145], ["N", 0.1657, 0.665, 0.5998], ["N", 0.3327, 0.0005, 0.5991], ["N", 0.1702, 0.1646, 0.6004], ["N", 0.335, 0.4972, 0.5995], ["N", 0.4968, 0.8314, 0.6007], ["N", 0.5013, 0.3373, 0.6013], ["N", 0.6663, 0.6743, 0.601], ["N", 0.8345, 0.0074, 0.6003], ["N", 0.6639, 0.1747, 0.5996], ["N", 0.837, 0.5087, 0.6011], ["N", 0.0045, 0.8382, 0.6014], ["N", 0.0029, 0.3357, 0.6017], ["Ga", 0.166, 0.6659, 0.5576], ["Ga", 0.3307, 0.0002, 0.5563], ["Ga", 0.1669, 0.1664, 0.5579], ["Ga", 0.3338, 0.4988, 0.5575], ["Ga", 0.4997, 0.8303, 0.5569], ["Ga", 0.5003, 0.3341, 0.5584], ["Ga", 0.6666, 0.6671, 0.5583], ["Ga", 0.8337, 0.0008, 0.5579], ["Ga", 0.6689, 0.1704, 0.5565], ["Ga", 0.8344, 0.5017, 0.5584], ["Ga", 0.0001, 0.8338, 0.5584], ["Ga", 0.0014, 0.3345, 0.5585], ["N", 0.0, 0.5, 0.5436], ["N", 0.1667, 0.8333, 0.5436], ["N", 0.0, 0.0, 0.5436], ["N", 0.1667, 0.3333, 0.5436], ["N", 0.3333, 0.6667, 0.5436], ["N", 0.3333, 0.1667, 0.5436], ["N", 0.5, 0.5, 0.5436], ["N", 0.6667, 0.8333, 0.5436], ["N", 0.5, 0.0, 0.5436], ["N", 0.6667, 0.3333, 0.5436], ["N", 0.8333, 0.6667, 0.5436], ["N", 0.8333, 0.1667, 0.5436], ["Ga", 0.0, 0.5, 0.5008], ["Ga", 0.1667, 0.8333, 0.5008], ["Ga", 0.0, 0.0, 0.5008], ["Ga", 0.1667, 0.3333, 0.5008], ["Ga", 0.3333, 0.6667, 0.5008], ["Ga", 0.3333, 0.1667, 0.5008], ["Ga", 0.5, 0.5, 0.5008], ["Ga", 0.6667, 0.8333, 0.5008], ["Ga", 0.5, 0.0, 0.5008], ["Ga", 0.6667, 0.3333, 0.5008], ["Ga", 0.8333, 0.6667, 0.5008], ["Ga", 0.8333, 0.1667, 0.5008], ["N", 0.1667, 0.6667, 0.4867], ["N", 0.3333, 1.0, 0.4867], ["N", 0.1667, 0.1667, 0.4867], ["N", 0.3333, 0.5, 0.4867], ["N", 0.5, 0.8333, 0.4867], ["N", 0.5, 0.3333, 0.4867], ["N", 0.6667, 0.6667, 0.4867], ["N", 0.8333, 1.0, 0.4867], ["N", 0.6667, 0.1667, 0.4867], ["N", 0.8333, 0.5, 0.4867], ["N", 0.0, 0.8333, 0.4867], ["N", 1.0, 0.3333, 0.4867], ["Ga", 0.1667, 0.6667, 0.4439], ["Ga", 0.3333, 1.0, 0.4439], ["Ga", 0.1667, 0.1667, 0.4439], ["Ga", 0.3333, 0.5, 0.4439], ["Ga", 0.5, 0.8333, 0.4439], ["Ga", 0.5, 0.3333, 0.4439], ["Ga", 0.6667, 0.6667, 0.4439], ["Ga", 0.8333, 1.0, 0.4439], ["Ga", 0.6667, 0.1667, 0.4439], ["Ga", 0.8333, 0.5, 0.4439], ["Ga", 0.0, 0.8333, 0.4439], ["Ga", 1.0, 0.3333, 0.4439], ["N", 0.0, 0.5, 0.4299], ["N", 0.1667, 0.8333, 0.4299], ["N", 0.0, 0.0, 0.4299], ["N", 0.1667, 0.3333, 0.4299], ["N", 0.3333, 0.6667, 0.4299], ["N", 0.3333, 0.1667, 0.4299], ["N", 0.5, 0.5, 0.4299], ["N", 0.6667, 0.8333, 0.4299], ["N", 0.5, 0.0, 0.4299], ["N", 0.6667, 0.3333, 0.4299], ["N", 0.8333, 0.6667, 0.4299], ["N", 0.8333, 0.1667, 0.4299], ["Ga", 0.0, 0.5, 0.387], ["Ga", 0.1667, 0.8333, 0.387], ["Ga", 0.0, 0.0, 0.387], ["Ga", 0.1667, 0.3333, 0.387], ["Ga", 0.3333, 0.6667, 0.387], ["Ga", 0.3333, 0.1667, 0.387], ["Ga", 0.5, 0.5, 0.387], ["Ga", 0.6667, 0.8333, 0.387], ["Ga", 0.5, 0.0, 0.387], ["Ga", 0.6667, 0.3333, 0.387], ["Ga", 0.8333, 0.6667, 0.387], ["Ga", 0.8333, 0.1667, 0.387], ["N", 0.1667, 0.6667, 0.373], ["N", 0.3333, 1.0, 0.373], ["N", 0.1667, 0.1667, 0.373], ["N", 0.3333, 0.5, 0.373], ["N", 0.5, 0.8333, 0.373], ["N", 0.5, 0.3333, 0.373], ["N", 0.6667, 0.6667, 0.373], ["N", 0.8333, 1.0, 0.373], ["N", 0.6667, 0.1667, 0.373], ["N", 0.8333, 0.5, 0.373], ["N", 0.0, 0.8333, 0.373], ["N", 1.0, 0.3333, 0.373], ["H", 0.3333, 1.0, 0.3506], ["H", 0.1667, 0.1667, 0.3506], ["H", 0.3333, 0.5, 0.3506], ["H", 0.5, 0.8333, 0.3506], ["H", 0.6667, 0.6667, 0.3506], ["H", 0.6667, 0.1667, 0.3506], ["H", 0.8333, 0.5, 0.3506], ["H", 0.0, 0.8333, 0.3506], ["H", 1.0, 0.3333, 0.3506], ["Ga", 0.0024, 0.499, 0.0002], ["Ga", 0.1728, 0.8334, 0.9984], ["Ga", 0.0067, 0.9977, 0.0007], ["Ga", 0.1693, 0.3334, 0.9992], ["Ga", 0.3395, 0.6692, 0.9955], ["Ga", 0.3375, 0.1721, 0.9983], ["Ga", 0.5045, 0.5027, 0.9999], ["Ga", 0.6775, 0.8361, 0.0008], ["Ga", 0.5026, 0.9992, 0.0085], ["Ga", 0.6689, 0.3298, 0.0003], ["Ga", 0.834, 0.6642, 0.0006], ["Ga", 0.8393, 0.1671, 0.9993], ["N", 0.1742, 0.6678, 0.0127], ["N", 0.3361, 0.0029, 0.0136], ["N", 0.1713, 0.1682, 0.0142], ["N", 0.3368, 0.5039, 0.0127], ["N", 0.5045, 0.8321, 0.0136], ["N", 0.5039, 0.3347, 0.0139], ["N", 0.6697, 0.6669, 0.015], ["N", 0.8413, 0.0033, 0.0147], ["N", 0.6712, 0.1651, 0.0148], ["N", 0.8343, 0.4963, 0.0145], ["N", 0.0048, 0.8288, 0.0142], ["N", 0.0029, 0.3332, 0.0141], ["Ga", 0.1683, 0.6669, 0.0558], ["Ga", 0.3311, 0.0005, 0.0573], ["Ga", 0.1672, 0.1673, 0.0566], ["Ga", 0.3336, 0.5008, 0.0558], ["Ga", 0.4999, 0.8301, 0.0573], ["Ga", 0.5002, 0.3336, 0.0565], ["Ga", 0.667, 0.6661, 0.0571], ["Ga", 0.8348, 0.0009, 0.0569], ["Ga", 0.6696, 0.1687, 0.0579], ["Ga", 0.8338, 0.4998, 0.0568], ["Ga", 0.0004, 0.8325, 0.0567], ["Ga", 0.0008, 0.3335, 0.0566], ["N", 0.0, 0.5, 0.0709], ["N", 0.1667, 0.8333, 0.0709], ["N", 0.0, 0.0, 0.0709], ["N", 0.1667, 0.3333, 0.0709], ["N", 0.3333, 0.6667, 0.0709], ["N", 0.3333, 0.1667, 0.0709], ["N", 0.5, 0.5, 0.0709], ["N", 0.6667, 0.8333, 0.0709], ["N", 0.5, 0.0, 0.0709], ["N", 0.6667, 0.3333, 0.0709], ["N", 0.8333, 0.6667, 0.0709], ["N", 0.8333, 0.1667, 0.0709], ["Ga", 0.0, 0.5, 0.1138], ["Ga", 0.1667, 0.8333, 0.1138], ["Ga", 0.0, 0.0, 0.1138], ["Ga", 0.1667, 0.3333, 0.1138], ["Ga", 0.3333, 0.6667, 0.1138], ["Ga", 0.3333, 0.1667, 0.1138], ["Ga", 0.5, 0.5, 0.1138], ["Ga", 0.6667, 0.8333, 0.1138], ["Ga", 0.5, 0.0, 0.1138], ["Ga", 0.6667, 0.3333, 0.1138], ["Ga", 0.8333, 0.6667, 0.1138], ["Ga", 0.8333, 0.1667, 0.1138], ["N", 0.1667, 0.6667, 0.1278], ["N", 0.3333, 1.0, 0.1278], ["N", 0.1667, 0.1667, 0.1278], ["N", 0.3333, 0.5, 0.1278], ["N", 0.5, 0.8333, 0.1278], ["N", 0.5, 0.3333, 0.1278], ["N", 0.6667, 0.6667, 0.1278], ["N", 0.8333, 1.0, 0.1278], ["N", 0.6667, 0.1667, 0.1278], ["N", 0.8333, 0.5, 0.1278], ["N", 0.0, 0.8333, 0.1278], ["N", 1.0, 0.3333, 0.1278], ["Ga", 0.1667, 0.6667, 0.1707], ["Ga", 0.3333, 1.0, 0.1707], ["Ga", 0.1667, 0.1667, 0.1707], ["Ga", 0.3333, 0.5, 0.1707], ["Ga", 0.5, 0.8333, 0.1707], ["Ga", 0.5, 0.3333, 0.1707], ["Ga", 0.6667, 0.6667, 0.1707], ["Ga", 0.8333, 1.0, 0.1707], ["Ga", 0.6667, 0.1667, 0.1707], ["Ga", 0.8333, 0.5, 0.1707], ["Ga", 0.0, 0.8333, 0.1707], ["Ga", 1.0, 0.3333, 0.1707], ["N", 0.0, 0.5, 0.1847], ["N", 0.1667, 0.8333, 0.1847], ["N", 0.0, 0.0, 0.1847], ["N", 0.1667, 0.3333, 0.1847], ["N", 0.3333, 0.6667, 0.1847], ["N", 0.3333, 0.1667, 0.1847], ["N", 0.5, 0.5, 0.1847], ["N", 0.6667, 0.8333, 0.1847], ["N", 0.5, 0.0, 0.1847], ["N", 0.6667, 0.3333, 0.1847], ["N", 0.8333, 0.6667, 0.1847], ["N", 0.8333, 0.1667, 0.1847], ["Ga", 0.0, 0.5, 0.2275], ["Ga", 0.1667, 0.8333, 0.2275], ["Ga", 0.0, 0.0, 0.2275], ["Ga", 0.1667, 0.3333, 0.2275], ["Ga", 0.3333, 0.6667, 0.2275], ["Ga", 0.3333, 0.1667, 0.2275], ["Ga", 0.5, 0.5, 0.2275], ["Ga", 0.6667, 0.8333, 0.2275], ["Ga", 0.5, 0.0, 0.2275], ["Ga", 0.6667, 0.3333, 0.2275], ["Ga", 0.8333, 0.6667, 0.2275], ["Ga", 0.8333, 0.1667, 0.2275], ["N", 0.1667, 0.6667, 0.2416], ["N", 0.3333, 1.0, 0.2416], ["N", 0.1667, 0.1667, 0.2416], ["N", 0.3333, 0.5, 0.2416], ["N", 0.5, 0.8333, 0.2416], ["N", 0.5, 0.3333, 0.2416], ["N", 0.6667, 0.6667, 0.2416], ["N", 0.8333, 1.0, 0.2416], ["N", 0.6667, 0.1667, 0.2416], ["N", 0.8333, 0.5, 0.2416], ["N", 0.0, 0.8333, 0.2416], ["N", 1.0, 0.3333, 0.2416], ["H", 0.3333, 1.0, 0.2639], ["H", 0.1667, 0.1667, 0.2639], ["H", 0.3333, 0.5, 0.2639], ["H", 0.5, 0.8333, 0.2639], ["H", 0.6667, 0.6667, 0.2639], ["H", 0.6667, 0.1667, 0.2639], ["H", 0.8333, 0.5, 0.2639], ["H", 0.0, 0.8333, 0.2639], ["H", 1.0, 0.3333, 0.2639], ["O", 0.3057, 0.62, 0.6529], ["Y", 0.6005, 0.9241, 0.8638], ["O", 0.6847, 0.3717, 0.6563], ["Y", 0.5968, 0.1742, 0.6794], ["O", 0.8841, 0.4807, 0.7256], ["Sm", 0.3726, 0.3259, 0.6819], ["O", 0.5282, 0.522, 0.9032], ["O", 0.352, 0.1452, 0.6555], ["O", 0.8347, 0.1678, 0.9591], ["O", 0.1541, 0.8008, 0.8281], ["O", 0.722, 0.6153, 0.7165], ["O", 0.0341, 0.8023, 0.7109], ["Y", 0.0844, 0.6833, 0.7441], ["O", 0.7037, 0.0787, 0.7721], ["O", 0.1905, 0.315, 0.6546], ["O", 0.3369, 0.1809, 0.9584], ["Y", 0.871, 0.0155, 0.9343], ["Y", 0.8561, 0.0705, 0.6812], ["O", 0.1482, 0.8419, 0.9004], ["O", 0.9993, 0.2682, 0.778], ["O", 0.48, 0.0036, 0.9004], ["Y", 0.3666, 0.0851, 0.7385], ["O", 0.3006, 0.4097, 0.7756], ["O", 0.7746, 0.9059, 0.7156], ["O", 0.6847, 0.8645, 0.8264], ["Y", 0.3461, 0.527, 0.8671], ["O", 0.6359, 0.5447, 0.7848], ["O", 0.6346, 0.2998, 0.8957], ["Sm", 0.6604, 0.5063, 0.8677], ["O", 0.2034, 0.3689, 0.898], ["O", 0.5258, 0.281, 0.7112], ["O", 0.2091, 0.8422, 0.6539], ["O", 0.7858, 0.1762, 0.6529], ["Y", 0.653, 0.4324, 0.746], ["Sm", 0.8872, 0.8215, 0.7393], ["Y", 0.8574, 0.2785, 0.7447], ["O", 0.1931, 0.8406, 0.9578], ["O", 0.1712, 0.3377, 0.9591], ["Y", 0.1349, 0.4449, 0.8071], ["O", 0.8624, 0.2405, 0.9027], ["Sm", 0.6392, 0.7014, 0.6822], ["Y", 0.001, 0.6687, 0.9357], ["O", 0.4335, 0.729, 0.8895], ["O", 0.6909, 0.9206, 0.9059], ["O", 0.2132, 0.3474, 0.8364], ["O", 0.5081, 0.5117, 0.6562], ["Y", 0.6012, 0.931, 0.7345], ["O", 0.1982, 0.6256, 0.7122], ["Sm", 0.6664, 0.1582, 0.9273], ["Y", 0.0353, 0.684, 0.8655], ["Y", 0.4425, 0.133, 0.8677], ["O", 0.2886, 0.4142, 0.7134], ["O", 0.6543, 0.2969, 0.9604], ["Y", 0.5537, 0.6758, 0.8054], ["O", 0.4846, 0.7346, 0.7086], ["O", 0.9784, 0.487, 0.8353], ["O", 0.8212, 0.6379, 0.9607], ["Sm", 0.1777, 0.0141, 0.9297], ["O", 0.6331, 0.3283, 0.8375], ["O", 0.8409, 0.6555, 0.8443], ["O", 0.3748, 0.7022, 0.955], ["O", 0.6707, 0.8765, 0.6552], ["Sm", 0.1413, 0.1629, 0.8653], ["O", 0.0019, 0.252, 0.7123], ["O", 0.4738, 0.23, 0.7746], ["O", 0.5033, 0.5119, 0.8398], ["O", 0.9957, 0.0143, 0.6555], ["Sm", 0.1371, 0.2317, 0.7448], ["O", 0.2551, 0.9056, 0.7684], ["Sm", 0.3277, 0.8084, 0.8037], ["O", 0.7678, 0.3658, 0.7775], ["O", 0.015, 0.9803, 0.9615], ["Sm", 0.6191, 0.1736, 0.8028], ["Sm", 0.4013, 0.3357, 0.808], ["O", 0.7724, 0.1519, 0.8365], ["Y", 0.6673, 0.4662, 0.935], ["O", 0.827, 0.6991, 0.6557], ["Sm", 0.3114, 0.7921, 0.9171], ["Sm", 0.5538, 0.7124, 0.9298], ["Y", 0.8213, 0.3249, 0.864], ["Sm", 0.1323, 0.4385, 0.6814], ["O", 0.0024, 0.0231, 0.831], ["O", 0.2955, 0.1357, 0.832], ["O", 0.5116, 0.5086, 0.9594], ["Y", 0.3384, 0.7811, 0.6819], ["O", 0.1847, 0.6081, 0.7742], ["O", 0.0305, 0.0483, 0.9039], ["O", 0.0078, 0.0147, 0.7676], ["O", 0.3459, 0.6424, 0.8265], ["Y", 0.8571, 0.5536, 0.6814], ["Sm", 0.1095, 0.9442, 0.8042], ["Sm", 0.1394, 0.9681, 0.6771], ["O", 0.8414, 0.5696, 0.9007], ["O", 0.0003, 0.5065, 0.6567], ["Sm", 0.3355, 0.3455, 0.9309], ["O", 0.2192, 0.1231, 0.7143], ["O", 0.115, 0.5879, 0.9031], ["Y", 0.8618, 0.0577, 0.8047], ["O", 0.0025, 0.5035, 0.9602], ["O", 0.4381, 0.9791, 0.708], ["O", 0.9506, 0.7258, 0.7751], ["O", 0.7012, 0.8444, 0.9616], ["Sm", 0.34, 0.5894, 0.743], ["O", 0.7184, 0.1355, 0.7107], ["Sm", 0.837, 0.5535, 0.8049], ["O", 0.4882, 0.7724, 0.7708], ["O", 0.3168, 0.1841, 0.896], ["O", 0.4762, 0.9926, 0.8329], ["Sm", 0.0507, 0.3872, 0.9276]]}, "structure_after_r2scan": {"lattice_angstrom": [[9.567, 5.524, 0.0], [-9.567, 5.524, 0.0], [0.0, 0.0, 45.657]], "sites_fractional": [["Ga", 0.9997, 0.507, 0.6164], ["Ga", 0.1692, 0.8318, 0.6129], ["Ga", 0.997, 0.0072, 0.6144], ["Ga", 0.1715, 0.3336, 0.6132], ["Ga", 0.3311, 0.6592, 0.6128], ["Ga", 0.3347, 0.1638, 0.6149], ["Ga", 0.4988, 0.4991, 0.6139], ["Ga", 0.6675, 0.8448, 0.6138], ["Ga", 0.5003, 0.9998, 0.6049], ["Ga", 0.6679, 0.3414, 0.616], ["Ga", 0.8331, 0.677, 0.6158], ["Ga", 0.8406, 0.1783, 0.615], ["N", 0.1667, 0.6657, 0.5996], ["N", 0.3336, 0.0, 0.5987], ["N", 0.1691, 0.1649, 0.6], ["N", 0.3353, 0.4976, 0.5984], ["N", 0.4965, 0.8313, 0.5988], ["N", 0.4999, 0.332, 0.6003], ["N", 0.6653, 0.6737, 0.601], ["N", 0.8335, 0.0088, 0.5996], ["N", 0.6679, 0.1714, 0.6012], ["N", 0.833, 0.507, 0.6014], ["N", 0.0031, 0.84, 0.6011], ["N", 0.0061, 0.3428, 0.6005], ["Ga", 0.1659, 0.6655, 0.5576], ["Ga", 0.3311, 0.0003, 0.5562], ["Ga", 0.167, 0.1663, 0.5578], ["Ga", 0.3335, 0.4989, 0.5569], ["Ga", 0.4995, 0.8306, 0.5563], ["Ga", 0.5, 0.3332, 0.558], ["Ga", 0.6667, 0.6672, 0.5583], ["Ga", 0.8338, 0.0014, 0.5575], ["Ga", 0.6697, 0.1703, 0.5573], ["Ga", 0.834, 0.5016, 0.5586], ["Ga", 0.9997, 0.8341, 0.5583], ["Ga", 0.0018, 0.3358, 0.5581], ["N", 0.0, 0.5, 0.5436], ["N", 0.1667, 0.8333, 0.5436], ["N", 0.0, 0.0, 0.5436], ["N", 0.1667, 0.3333, 0.5436], ["N", 0.3333, 0.6667, 0.5436], ["N", 0.3333, 0.1667, 0.5436], ["N", 0.5, 0.5, 0.5436], ["N", 0.6667, 0.8333, 0.5436], ["N", 0.5, 0.0, 0.5436], ["N", 0.6667, 0.3333, 0.5436], ["N", 0.8333, 0.6667, 0.5436], ["N", 0.8333, 0.1667, 0.5436], ["Ga", 0.0, 0.5, 0.5008], ["Ga", 0.1667, 0.8333, 0.5008], ["Ga", 0.0, 0.0, 0.5008], ["Ga", 0.1667, 0.3333, 0.5008], ["Ga", 0.3333, 0.6667, 0.5008], ["Ga", 0.3333, 0.1667, 0.5008], ["Ga", 0.5, 0.5, 0.5008], ["Ga", 0.6667, 0.8333, 0.5008], ["Ga", 0.5, 0.0, 0.5008], ["Ga", 0.6667, 0.3333, 0.5008], ["Ga", 0.8333, 0.6667, 0.5008], ["Ga", 0.8333, 0.1667, 0.5008], ["N", 0.1667, 0.6667, 0.4867], ["N", 0.3333, 1.0, 0.4867], ["N", 0.1667, 0.1667, 0.4867], ["N", 0.3333, 0.5, 0.4867], ["N", 0.5, 0.8333, 0.4867], ["N", 0.5, 0.3333, 0.4867], ["N", 0.6667, 0.6667, 0.4867], ["N", 0.8333, 1.0, 0.4867], ["N", 0.6667, 0.1667, 0.4867], ["N", 0.8333, 0.5, 0.4867], ["N", 0.0, 0.8333, 0.4867], ["N", 1.0, 0.3333, 0.4867], ["Ga", 0.1667, 0.6667, 0.4439], ["Ga", 0.3333, 1.0, 0.4439], ["Ga", 0.1667, 0.1667, 0.4439], ["Ga", 0.3333, 0.5, 0.4439], ["Ga", 0.5, 0.8333, 0.4439], ["Ga", 0.5, 0.3333, 0.4439], ["Ga", 0.6667, 0.6667, 0.4439], ["Ga", 0.8333, 1.0, 0.4439], ["Ga", 0.6667, 0.1667, 0.4439], ["Ga", 0.8333, 0.5, 0.4439], ["Ga", 0.0, 0.8333, 0.4439], ["Ga", 1.0, 0.3333, 0.4439], ["N", 0.0, 0.5, 0.4299], ["N", 0.1667, 0.8333, 0.4299], ["N", 0.0, 0.0, 0.4299], ["N", 0.1667, 0.3333, 0.4299], ["N", 0.3333, 0.6667, 0.4299], ["N", 0.3333, 0.1667, 0.4299], ["N", 0.5, 0.5, 0.4299], ["N", 0.6667, 0.8333, 0.4299], ["N", 0.5, 0.0, 0.4299], ["N", 0.6667, 0.3333, 0.4299], ["N", 0.8333, 0.6667, 0.4299], ["N", 0.8333, 0.1667, 0.4299], ["Ga", 0.0, 0.5, 0.387], ["Ga", 0.1667, 0.8333, 0.387], ["Ga", 0.0, 0.0, 0.387], ["Ga", 0.1667, 0.3333, 0.387], ["Ga", 0.3333, 0.6667, 0.387], ["Ga", 0.3333, 0.1667, 0.387], ["Ga", 0.5, 0.5, 0.387], ["Ga", 0.6667, 0.8333, 0.387], ["Ga", 0.5, 0.0, 0.387], ["Ga", 0.6667, 0.3333, 0.387], ["Ga", 0.8333, 0.6667, 0.387], ["Ga", 0.8333, 0.1667, 0.387], ["N", 0.1667, 0.6667, 0.373], ["N", 0.3333, 1.0, 0.373], ["N", 0.1667, 0.1667, 0.373], ["N", 0.3333, 0.5, 0.373], ["N", 0.5, 0.8333, 0.373], ["N", 0.5, 0.3333, 0.373], ["N", 0.6667, 0.6667, 0.373], ["N", 0.8333, 1.0, 0.373], ["N", 0.6667, 0.1667, 0.373], ["N", 0.8333, 0.5, 0.373], ["N", 0.0, 0.8333, 0.373], ["N", 1.0, 0.3333, 0.373], ["H", 0.3333, 1.0, 0.3506], ["H", 0.1667, 0.1667, 0.3506], ["H", 0.3333, 0.5, 0.3506], ["H", 0.5, 0.8333, 0.3506], ["H", 0.6667, 0.6667, 0.3506], ["H", 0.6667, 0.1667, 0.3506], ["H", 0.8333, 0.5, 0.3506], ["H", 0.0, 0.8333, 0.3506], ["H", 1.0, 0.3333, 0.3506], ["Ga", 0.9992, 0.4974, 0.0013], ["Ga", 0.1672, 0.8284, 0.9994], ["Ga", 0.003, 0.9968, 0.0019], ["Ga", 0.1656, 0.3305, 0.0005], ["Ga", 0.3348, 0.6649, 0.9972], ["Ga", 0.3354, 0.1687, 0.9989], ["Ga", 0.5009, 0.4993, 0.0006], ["Ga", 0.6735, 0.8336, 0.0019], ["Ga", 0.5, 0.9971, 0.0089], ["Ga", 0.6668, 0.328, 0.0008], ["Ga", 0.8286, 0.6611, 0.0007], ["Ga", 0.8368, 0.1656, 0.9998], ["N", 0.1709, 0.6651, 0.0137], ["N", 0.3323, 0.9987, 0.0138], ["N", 0.1699, 0.1662, 0.0148], ["N", 0.3338, 0.5005, 0.0136], ["N", 0.501, 0.8298, 0.0142], ["N", 0.5015, 0.332, 0.0143], ["N", 0.6661, 0.6643, 0.0153], ["N", 0.8376, 0.0016, 0.0153], ["N", 0.669, 0.1631, 0.0151], ["N", 0.8314, 0.4953, 0.0149], ["N", 0.0002, 0.826, 0.0144], ["N", 0.9999, 0.3315, 0.0147], ["Ga", 0.1677, 0.6665, 0.0563], ["Ga", 0.3306, 0.0001, 0.0574], ["Ga", 0.1672, 0.1672, 0.0569], ["Ga", 0.3332, 0.5002, 0.0562], ["Ga", 0.4996, 0.83, 0.0575], ["Ga", 0.5, 0.3334, 0.0567], ["Ga", 0.6668, 0.6657, 0.0573], ["Ga", 0.8344, 0.0009, 0.0572], ["Ga", 0.6694, 0.1685, 0.058], ["Ga", 0.8333, 0.4999, 0.057], ["Ga", 0.9996, 0.8318, 0.0568], ["Ga", 0.0003, 0.3332, 0.0569], ["N", 0.0, 0.5, 0.0709], ["N", 0.1667, 0.8333, 0.0709], ["N", 0.0, 0.0, 0.0709], ["N", 0.1667, 0.3333, 0.0709], ["N", 0.3333, 0.6667, 0.0709], ["N", 0.3333, 0.1667, 0.0709], ["N", 0.5, 0.5, 0.0709], ["N", 0.6667, 0.8333, 0.0709], ["N", 0.5, 0.0, 0.0709], ["N", 0.6667, 0.3333, 0.0709], ["N", 0.8333, 0.6667, 0.0709], ["N", 0.8333, 0.1667, 0.0709], ["Ga", 0.0, 0.5, 0.1138], ["Ga", 0.1667, 0.8333, 0.1138], ["Ga", 0.0, 0.0, 0.1138], ["Ga", 0.1667, 0.3333, 0.1138], ["Ga", 0.3333, 0.6667, 0.1138], ["Ga", 0.3333, 0.1667, 0.1138], ["Ga", 0.5, 0.5, 0.1138], ["Ga", 0.6667, 0.8333, 0.1138], ["Ga", 0.5, 0.0, 0.1138], ["Ga", 0.6667, 0.3333, 0.1138], ["Ga", 0.8333, 0.6667, 0.1138], ["Ga", 0.8333, 0.1667, 0.1138], ["N", 0.1667, 0.6667, 0.1278], ["N", 0.3333, 1.0, 0.1278], ["N", 0.1667, 0.1667, 0.1278], ["N", 0.3333, 0.5, 0.1278], ["N", 0.5, 0.8333, 0.1278], ["N", 0.5, 0.3333, 0.1278], ["N", 0.6667, 0.6667, 0.1278], ["N", 0.8333, 1.0, 0.1278], ["N", 0.6667, 0.1667, 0.1278], ["N", 0.8333, 0.5, 0.1278], ["N", 0.0, 0.8333, 0.1278], ["N", 1.0, 0.3333, 0.1278], ["Ga", 0.1667, 0.6667, 0.1707], ["Ga", 0.3333, 1.0, 0.1707], ["Ga", 0.1667, 0.1667, 0.1707], ["Ga", 0.3333, 0.5, 0.1707], ["Ga", 0.5, 0.8333, 0.1707], ["Ga", 0.5, 0.3333, 0.1707], ["Ga", 0.6667, 0.6667, 0.1707], ["Ga", 0.8333, 1.0, 0.1707], ["Ga", 0.6667, 0.1667, 0.1707], ["Ga", 0.8333, 0.5, 0.1707], ["Ga", 0.0, 0.8333, 0.1707], ["Ga", 1.0, 0.3333, 0.1707], ["N", 0.0, 0.5, 0.1847], ["N", 0.1667, 0.8333, 0.1847], ["N", 0.0, 0.0, 0.1847], ["N", 0.1667, 0.3333, 0.1847], ["N", 0.3333, 0.6667, 0.1847], ["N", 0.3333, 0.1667, 0.1847], ["N", 0.5, 0.5, 0.1847], ["N", 0.6667, 0.8333, 0.1847], ["N", 0.5, 0.0, 0.1847], ["N", 0.6667, 0.3333, 0.1847], ["N", 0.8333, 0.6667, 0.1847], ["N", 0.8333, 0.1667, 0.1847], ["Ga", 0.0, 0.5, 0.2275], ["Ga", 0.1667, 0.8333, 0.2275], ["Ga", 0.0, 0.0, 0.2275], ["Ga", 0.1667, 0.3333, 0.2275], ["Ga", 0.3333, 0.6667, 0.2275], ["Ga", 0.3333, 0.1667, 0.2275], ["Ga", 0.5, 0.5, 0.2275], ["Ga", 0.6667, 0.8333, 0.2275], ["Ga", 0.5, 0.0, 0.2275], ["Ga", 0.6667, 0.3333, 0.2275], ["Ga", 0.8333, 0.6667, 0.2275], ["Ga", 0.8333, 0.1667, 0.2275], ["N", 0.1667, 0.6667, 0.2416], ["N", 0.3333, 1.0, 0.2416], ["N", 0.1667, 0.1667, 0.2416], ["N", 0.3333, 0.5, 0.2416], ["N", 0.5, 0.8333, 0.2416], ["N", 0.5, 0.3333, 0.2416], ["N", 0.6667, 0.6667, 0.2416], ["N", 0.8333, 1.0, 0.2416], ["N", 0.6667, 0.1667, 0.2416], ["N", 0.8333, 0.5, 0.2416], ["N", 0.0, 0.8333, 0.2416], ["N", 1.0, 0.3333, 0.2416], ["H", 0.3333, 1.0, 0.2639], ["H", 0.1667, 0.1667, 0.2639], ["H", 0.3333, 0.5, 0.2639], ["H", 0.5, 0.8333, 0.2639], ["H", 0.6667, 0.6667, 0.2639], ["H", 0.6667, 0.1667, 0.2639], ["H", 0.8333, 0.5, 0.2639], ["H", 0.0, 0.8333, 0.2639], ["H", 1.0, 0.3333, 0.2639], ["O", 0.3376, 0.6348, 0.6517], ["Y", 0.572, 0.9038, 0.8638], ["O", 0.6722, 0.3443, 0.6563], ["Y", 0.5442, 0.1475, 0.6789], ["O", 0.8356, 0.4541, 0.727], ["Sm", 0.3476, 0.3109, 0.6816], ["O", 0.505, 0.5024, 0.9029], ["O", 0.3447, 0.1349, 0.6547], ["O", 0.8319, 0.1661, 0.9596], ["O", 0.0948, 0.7472, 0.826], ["O", 0.6591, 0.5679, 0.7108], ["O", 0.9674, 0.7539, 0.7109], ["Y", 0.0544, 0.6711, 0.7426], ["O", 0.6592, 0.0505, 0.77], ["O", 0.1853, 0.3202, 0.6525], ["O", 0.3357, 0.1691, 0.9591], ["Y", 0.851, 0.0025, 0.9352], ["Y", 0.8194, 0.0441, 0.6814], ["O", 0.1232, 0.8194, 0.8997], ["O", 0.9516, 0.2371, 0.7791], ["O", 0.4481, 0.9823, 0.9005], ["Y", 0.3288, 0.0576, 0.7372], ["O", 0.257, 0.3777, 0.777], ["O", 0.7232, 0.8727, 0.7146], ["O", 0.641, 0.8358, 0.8257], ["Y", 0.3174, 0.5037, 0.8666], ["O", 0.6328, 0.5783, 0.7746], ["O", 0.6126, 0.2794, 0.8968], ["Sm", 0.6299, 0.4762, 0.8664], ["O", 0.1749, 0.3449, 0.8981], ["O", 0.4902, 0.2486, 0.7118], ["O", 0.1942, 0.8376, 0.6524], ["O", 0.8571, 0.216, 0.654], ["Y", 0.6158, 0.4075, 0.746], ["Sm", 0.8045, 0.7599, 0.7425], ["Y", 0.8116, 0.2492, 0.7445], ["O", 0.1749, 0.8244, 0.9589], ["O", 0.1589, 0.329, 0.9607], ["Y", 0.1021, 0.4079, 0.8076], ["O", 0.8369, 0.213, 0.9015], ["Sm", 0.5855, 0.684, 0.6788], ["Y", 0.9812, 0.6558, 0.9363], ["O", 0.4144, 0.7068, 0.8884], ["O", 0.6604, 0.9197, 0.9086], ["O", 0.1871, 0.3191, 0.8372], ["O", 0.501, 0.4856, 0.6535], ["Y", 0.5535, 0.9036, 0.7326], ["O", 0.1455, 0.5854, 0.7119], ["Sm", 0.6387, 0.1309, 0.9282], ["Y", 0.0055, 0.6521, 0.8675], ["Y", 0.4052, 0.102, 0.8682], ["O", 0.2383, 0.3757, 0.7137], ["O", 0.6515, 0.2922, 0.9613], ["Y", 0.5191, 0.6508, 0.8031], ["O", 0.4345, 0.7059, 0.7087], ["O", 0.9586, 0.4478, 0.839], ["O", 0.8047, 0.6287, 0.9609], ["Sm", 0.161, 0.9966, 0.9307], ["O", 0.5679, 0.2801, 0.8388], ["O", 0.8155, 0.6141, 0.8419], ["O", 0.3627, 0.6898, 0.9569], ["O", 0.6539, 0.883, 0.6526], ["Sm", 0.0984, 0.13, 0.8664], ["O", 0.9536, 0.2149, 0.7147], ["O", 0.4315, 0.2086, 0.7731], ["O", 0.476, 0.4936, 0.8379], ["O", 0.9751, 0.0163, 0.6544], ["Sm", 0.0917, 0.1916, 0.7458], ["O", 0.2241, 0.8807, 0.7672], ["Sm", 0.2891, 0.7772, 0.8042], ["O", 0.7238, 0.3369, 0.779], ["O", 0.0041, 0.9841, 0.9628], ["Sm", 0.5659, 0.1371, 0.802], ["Sm", 0.3573, 0.2982, 0.8104], ["O", 0.7249, 0.1178, 0.8368], ["Y", 0.6507, 0.4502, 0.9352], ["O", 0.8346, 0.7063, 0.6554], ["Sm", 0.2891, 0.7685, 0.9176], ["Sm", 0.54, 0.6986, 0.9303], ["Y", 0.7855, 0.2905, 0.8642], ["Sm", 0.0669, 0.3861, 0.6799], ["O", 0.9543, 0.9979, 0.8308], ["O", 0.2475, 0.0904, 0.8332], ["O", 0.5029, 0.4986, 0.9603], ["Y", 0.2813, 0.7416, 0.681], ["O", 0.1158, 0.5678, 0.7763], ["O", 0.99, 0.9991, 0.9044], ["O", 0.9393, 0.9718, 0.7689], ["O", 0.3046, 0.6036, 0.8255], ["Y", 0.8196, 0.5362, 0.6821], ["Sm", 0.0605, 0.911, 0.8038], ["Sm", 0.0775, 0.919, 0.6768], ["O", 0.8209, 0.5548, 0.9014], ["O", 0.9997, 0.5284, 0.6566], ["Sm", 0.3196, 0.3314, 0.9312], ["O", 0.1743, 0.0818, 0.7144], ["O", 0.0907, 0.5666, 0.903], ["Y", 0.8153, 0.0265, 0.8029], ["O", 0.9946, 0.5022, 0.9616], ["O", 0.3894, 0.9437, 0.7068], ["O", 0.9332, 0.7121, 0.7742], ["O", 0.691, 0.8387, 0.9628], ["Sm", 0.2897, 0.5551, 0.7431], ["O", 0.6757, 0.1074, 0.7079], ["Sm", 0.8679, 0.5356, 0.8035], ["O", 0.4434, 0.7474, 0.7705], ["O", 0.2887, 0.1646, 0.8958], ["O", 0.4312, 0.9549, 0.8359], ["Sm", 0.0229, 0.3651, 0.929]]}, "definitions": "The barrier for holes is the channel's valence edge less the insulator's, and that for electrons is the insulator's conduction edge less the channel's. By our own rule, the glass's valence edge passes over one filled level for every 20 anions, which in oxides usually puts it 0.2 to 0.7 eV under the highest, and with nitrogen can put it further. Its conduction edge passes over up to as many empty levels that are spread over fewer than ten atoms.", "run_times": ["r²SCAN and HSE06 on the channel's crystal in our DFT code (4 atoms): 11 s on 16 vCPUs (Intel Xeon).", "melt, quench and vibrations of the glass with PET-MAD, 6 runs (95 atoms): 977 to 1,296 s each on 4 vCPUs (AMD EPYC, Intel Xeon).", "r²SCAN relaxation of the glass in our DFT code, 6 runs (95 atoms): 99 to 874 s each on 16 vCPUs (AMD EPYC, Intel Xeon).", "levels of the glass in our DFT code, once with HSE06 and twice with dielectric-dependent PBE0, 6 runs (95 atoms): 330 to 660 s each on 16 vCPUs (Intel Xeon).", "melt and quench of the insulator on the channel with PET-MAD, 10 runs (277 atoms): 821 to 1,346 s each on 16 vCPUs (AMD EPYC).", "r²SCAN relaxation of the stack in our DFT code, 10 runs (367 atoms): 501 to 1,569 s each on 16 vCPUs (AMD EPYC, Intel Xeon)."]}